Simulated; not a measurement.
{"formula": "Sr2SiO4", "space_group": "Pnma", "property": "phonon spectrum", "method": {"name": "harmonic phonons by finite displacements in r²SCAN", "program": "Our DFT code for the forces and phonopy 4.13 for the interpolation, with our own scripts for the force constants and sums", "known_error": "In our tests of r²SCAN, 11 of 136 crystals with a measured structure had an imaginary mode, and in 7 crystals whose lowest mode was at 20i to 73i cm⁻¹, VASP's lay within 9 cm⁻¹ of it."}, "notes": ["The force constants are from frozen waves at 8 distinct wavevectors, on a superlattice that is at least 11 Å across.", "The LO–TO splitting is from Born charges and ε∞ found by perturbation theory in our DFT code with r²SCAN.", "The optical frequencies at Γ are without the shift of the longitudinal modes.", "The zone's boundary is listed only where a wave doubles the cell.", "The dispersion's lines are in the reciprocal axes of the conventional cell, and run from Γ up to the wave that doubles the primitive cell. A point with * is interpolated, which is least sure for the lowest branches, and can make a real mode imaginary. At ζ = 0 the longitudinal modes have their shift for that direction. A mode with * that lies below the lowest calculated one may be the interpolation's own error.", "A negative frequency is an imaginary one.", "Wavevectors q are in the reciprocal axes of the conventional cell.", "The remaining notes are on the crystal's structure and ground state.", "A real form can lie above another if it is made at high pressure or temperature. DFT can also misrank two forms, as r²SCAN puts rutile above anatase, and hcp Co above bcc.", "The gap in r²SCAN is typically 20 to 30% too narrow, by our tests."], "caution": "Some of these results are doubtful; see the notes after them.", "structure": {"cell": {"a": 7.075, "b": 5.603, "c": 9.818}, "sites": [["Sr", "4c", 0.0036, 0.25, 0.1964], ["Sr", "4c", 0.3449, 0.25, 0.925], ["Si", "4c", 0.2788, 0.25, 0.5796], ["O", "4c", 0.0072, 0.25, 0.9262], ["O", "4c", 0.1838, 0.25, 0.4263], ["O", "8d", 0.1986, 0.0121, 0.6553]], "relaxed_in": "r²SCAN", "starting_structure": "a calculated one from the Materials Project"}, "values": {"has_imaginary_modes": true, "most_imaginary_frequency_cm-1": -61, "most_imaginary_at": "q = (1/2, 0, 0)", "highest_frequency_cm-1": 1033, "optical_frequencies_at_gamma_cm-1": [-58, -39, 57, 70, 71, 75, 82, 83, 83, 85, 92, 93, 105, 110, 119, 128, 130, 135, 136, 139, 143, 149, 155, 157, 163, 166, 174, 175, 177, 181, 193, 195, 197, 199, 200, 207, 210, 219, 222, 230, 232, 243, 249, 260, 269, 338, 346, 358, 365, 373, 378, 386, 404, 485, 488, 493, 498, 503, 505, 506, 508, 519, 524, 541, 552, 847, 847, 849, 852, 882, 894, 896, 921, 921, 921, 921, 945, 960, 966, 970, 978], "highest_longitudinal_frequency_at_gamma_cm-1": 1033, "frequencies_at_zone_boundary_cm-1": {"q = (1/2, 0, 0)": [-61, -61, 70, 70, 71, 71, 79, 79, 88, 88, 91, 91, 102, 102, 112, 112, 116, 116, 123, 123, 137, 137, 151, 151, 161, 161, 167, 167, 175, 175, 177, 177, 186, 186, 193, 193, 200, 200, 206, 206, 208, 208, 224, 224, 260, 260, 302, 302, 349, 349, 365, 365, 368, 368, 401, 401, 491, 491, 495, 495, 496, 496, 503, 503, 526, 526, 538, 538, 848, 848, 854, 854, 889, 889, 918, 918, 921, 921, 921, 921, 976, 976, 1012, 1012], "q = (0, 0, 1/2)": [-34, -34, 52, 52, 56, 56, 75, 75, 80, 80, 91, 91, 92, 92, 112, 112, 121, 121, 123, 123, 132, 132, 143, 143, 147, 147, 151, 151, 165, 165, 179, 179, 187, 187, 196, 196, 197, 197, 215, 215, 221, 221, 234, 234, 257, 257, 292, 292, 343, 343, 366, 366, 372, 372, 397, 397, 487, 487, 500, 500, 506, 506, 511, 511, 518, 518, 549, 549, 848, 848, 852, 852, 888, 888, 921, 921, 921, 921, 949, 949, 963, 963, 979, 979], "q = (1/2, 0, 1/2)": [17, 17, 56, 56, 73, 73, 82, 82, 86, 86, 91, 91, 115, 115, 121, 121, 128, 128, 134, 134, 136, 136, 137, 137, 140, 140, 170, 170, 176, 176, 183, 183, 184, 184, 186, 186, 199, 199, 208, 208, 211, 211, 220, 220, 274, 274, 282, 282, 352, 352, 363, 363, 375, 375, 399, 399, 491, 491, 497, 497, 497, 497, 503, 503, 528, 528, 532, 532, 849, 849, 853, 853, 896, 896, 914, 914, 921, 921, 921, 921, 980, 980, 1004, 1004], "q = (0, 1/2, 1/2)": [29, 29, 51, 51, 77, 77, 88, 88, 93, 93, 100, 100, 101, 101, 111, 111, 116, 116, 127, 127, 144, 144, 158, 158, 159, 159, 169, 169, 173, 173, 185, 185, 198, 198, 204, 204, 217, 217, 223, 223, 234, 234, 243, 243, 252, 252, 253, 253, 352, 352, 354, 354, 381, 381, 392, 392, 479, 479, 504, 504, 509, 509, 521, 521, 528, 528, 535, 535, 845, 845, 850, 850, 884, 884, 887, 887, 941, 941, 957, 957, 960, 960, 996, 996], "q = (0, 1/2, 0)": [43, 43, 60, 60, 70, 70, 88, 88, 98, 98, 108, 108, 108, 108, 116, 116, 120, 120, 128, 128, 136, 136, 137, 137, 160, 160, 170, 170, 172, 172, 191, 191, 196, 196, 211, 211, 219, 219, 224, 224, 233, 233, 240, 240, 246, 246, 251, 251, 348, 348, 361, 361, 379, 379, 393, 393, 482, 482, 501, 501, 510, 510, 522, 522, 528, 528, 533, 533, 847, 847, 848, 848, 886, 886, 886, 886, 942, 942, 950, 950, 966, 966, 996, 996], "q = (1/2, 1/2, 1/2)": [55, 55, 55, 55, 86, 86, 86, 86, 103, 103, 103, 103, 110, 110, 110, 110, 141, 141, 141, 141, 152, 152, 152, 152, 169, 169, 169, 169, 182, 182, 182, 182, 197, 197, 197, 197, 208, 208, 208, 208, 230, 230, 230, 230, 261, 261, 261, 261, 367, 367, 367, 367, 383, 383, 383, 383, 493, 493, 493, 493, 501, 501, 501, 501, 527, 527, 527, 527, 848, 848, 848, 848, 886, 886, 886, 886, 950, 950, 950, 950, 983, 983, 983, 983], "q = (1/2, 1/2, 0)": [69, 69, 69, 69, 92, 92, 92, 92, 106, 106, 106, 106, 112, 112, 112, 112, 133, 133, 133, 133, 150, 150, 150, 150, 168, 168, 168, 168, 182, 182, 182, 182, 196, 196, 196, 196, 208, 208, 208, 208, 230, 230, 230, 230, 260, 260, 260, 260, 367, 367, 367, 367, 384, 384, 384, 384, 491, 491, 491, 491, 501, 501, 501, 501, 528, 528, 528, 528, 848, 848, 848, 848, 886, 886, 886, 886, 951, 951, 951, 951, 982, 982, 982, 982]}, "dispersion_cm-1": {"(ζ, 0, 0)": {"ζ = 0": [-58, -39, 0, 0, 0, 57, 69, 71, 75, 82, 83, 83, 85, 93, 93, 105, 110, 119, 128, 130, 135, 136, 139, 143, 150, 155, 157, 163, 166, 174, 175, 177, 181, 193, 195, 197, 200, 207, 210, 211, 219, 222, 230, 243, 249, 253, 269, 338, 343, 346, 358, 365, 373, 378, 386, 404, 485, 488, 493, 498, 503, 505, 508, 510, 524, 540, 541, 552, 847, 847, 850, 851, 882, 894, 896, 921, 921, 921, 921, 958, 960, 970, 978, 1033], "ζ = 1/4*": [-70, -23, 39, 49, 53, 71, 77, 77, 81, 86, 88, 89, 90, 94, 99, 104, 109, 119, 127, 130, 132, 136, 147, 151, 155, 156, 161, 171, 171, 174, 177, 178, 185, 190, 190, 196, 198, 201, 207, 212, 216, 217, 219, 228, 253, 264, 278, 330, 341, 350, 362, 363, 374, 378, 383, 407, 488, 490, 493, 497, 498, 504, 506, 507, 526, 528, 543, 544, 847, 847, 852, 853, 884, 892, 902, 921, 921, 921, 921, 939, 972, 975, 988, 1028], "ζ = 7/24*": [-70, -33, 45, 54, 60, 75, 76, 81, 83, 87, 89, 92, 93, 95, 100, 103, 110, 119, 126, 130, 131, 136, 146, 155, 155, 157, 163, 173, 173, 176, 177, 179, 182, 188, 192, 195, 196, 201, 207, 211, 215, 216, 217, 227, 255, 264, 281, 326, 342, 351, 362, 362, 372, 376, 386, 407, 488, 490, 493, 497, 497, 504, 505, 506, 526, 527, 541, 543, 847, 847, 853, 853, 885, 892, 904, 921, 921, 921, 921, 935, 973, 975, 992, 1026], "ζ = 1/2": [-61, -61, 70, 70, 71, 71, 79, 79, 88, 88, 91, 91, 102, 102, 112, 112, 116, 116, 123, 123, 137, 137, 151, 151, 161, 161, 167, 167, 175, 175, 177, 177, 186, 186, 193, 193, 200, 200, 206, 206, 208, 208, 224, 224, 260, 260, 302, 302, 349, 349, 365, 365, 368, 368, 401, 401, 491, 491, 495, 495, 496, 496, 503, 503, 526, 526, 538, 538, 848, 848, 854, 854, 889, 889, 918, 918, 921, 921, 921, 921, 976, 976, 1012, 1012]}, "(0, ζ, 0)": {"ζ = 0": [-58, -39, 0, 0, 0, 64, 69, 71, 75, 82, 83, 83, 85, 92, 93, 110, 118, 119, 128, 135, 136, 139, 143, 149, 155, 157, 163, 166, 174, 175, 176, 177, 181, 193, 195, 197, 199, 207, 210, 219, 222, 230, 232, 243, 249, 260, 269, 290, 338, 347, 358, 365, 373, 378, 386, 404, 485, 493, 498, 503, 505, 506, 508, 510, 519, 524, 541, 552, 847, 847, 849, 851, 882, 894, 896, 921, 921, 921, 945, 960, 966, 970, 978, 998], "ζ = 1/4*": [-41, 44, 50, 52, 62, 68, 74, 79, 80, 83, 96, 100, 102, 103, 108, 117, 118, 121, 127, 129, 132, 136, 145, 148, 149, 160, 163, 172, 182, 184, 186, 190, 190, 195, 198, 200, 202, 211, 216, 218, 221, 224, 235, 244, 245, 247, 259, 279, 345, 353, 357, 367, 371, 380, 383, 402, 482, 488, 498, 505, 508, 510, 513, 514, 521, 526, 537, 545, 846, 847, 849, 849, 881, 890, 890, 904, 931, 934, 948, 956, 969, 971, 980, 1000], "ζ = 1/2": [43, 43, 60, 60, 70, 70, 88, 88, 98, 98, 108, 108, 108, 108, 116, 116, 120, 120, 128, 128, 136, 136, 137, 137, 160, 160, 170, 170, 172, 172, 191, 191, 196, 196, 211, 211, 219, 219, 224, 224, 233, 233, 240, 240, 246, 246, 251, 251, 348, 348, 361, 361, 379, 379, 393, 393, 482, 482, 501, 501, 510, 510, 522, 522, 528, 528, 533, 533, 847, 847, 848, 848, 886, 886, 886, 886, 942, 942, 950, 950, 966, 966, 996, 996]}, "(0, 0, ζ)": {"ζ = 0": [-58, -39, 0, 0, 0, 57, 71, 75, 81, 82, 83, 83, 85, 92, 93, 105, 110, 128, 130, 135, 136, 139, 142, 143, 149, 155, 157, 163, 166, 174, 175, 177, 181, 195, 197, 199, 200, 207, 210, 219, 222, 230, 232, 234, 249, 260, 269, 310, 338, 346, 358, 365, 373, 378, 386, 405, 485, 488, 498, 503, 505, 506, 508, 514, 519, 525, 541, 552, 847, 849, 851, 854, 882, 894, 921, 921, 921, 921, 945, 951, 960, 966, 978, 980], "ζ = 1/4*": [-46, -37, 28, 30, 45, 65, 69, 69, 82, 83, 85, 86, 88, 95, 101, 107, 110, 128, 129, 132, 133, 134, 142, 142, 145, 152, 155, 163, 165, 170, 171, 179, 185, 192, 195, 197, 198, 205, 210, 220, 221, 224, 234, 234, 251, 262, 275, 305, 339, 345, 360, 368, 371, 376, 389, 403, 486, 488, 499, 502, 505, 507, 508, 514, 518, 521, 545, 551, 847, 849, 851, 853, 884, 892, 921, 921, 921, 921, 946, 951, 961, 965, 978, 980], "ζ = 1/2": [-34, -34, 52, 52, 56, 56, 75, 75, 80, 80, 91, 91, 92, 92, 112, 112, 121, 121, 123, 123, 132, 132, 143, 143, 147, 147, 151, 151, 165, 165, 179, 179, 187, 187, 196, 196, 197, 197, 215, 215, 221, 221, 234, 234, 257, 257, 292, 292, 343, 343, 366, 366, 372, 372, 397, 397, 487, 487, 500, 500, 506, 506, 511, 511, 518, 518, 549, 549, 848, 848, 852, 852, 888, 888, 921, 921, 921, 921, 949, 949, 963, 963, 979, 979]}}, "density_of_states": {"bin_width_cm-1": 100, "percent_of_modes": [13, 29, 14, 9, 5, 10, 0, 0, 9, 10, 1], "percent_imaginary": 0.7}, "mean_frequency_cm-1": null, "zero_point_energy_meV_per_atom": null, "vibrational_entropy_J_per_K_mol_atoms": null, "isochoric_heat_capacity_J_per_K_mol_atoms": null}, "ground_state": {"method": "r²SCAN", "program": "our DFT code", "energy_above_hull_meV_per_atom": 6, "magnetic_order": "none"}, "notes_on_the_results": {"notes": ["There are imaginary modes at 3 of the 8 wavevectors that were calculated. The lowest calculated mode is 61i cm⁻¹ at q = (1/2, 0, 0). It has 78% of its kinetic energy on O and 21% on Sr. O moves furthest. So the crystal would distort at 0 K, unless zero-point motion prevents it. Heat can make such a structure stable, which harmonic phonons can't show.", "The sums over the modes don't count as values, since they need every mode to be real. With every imaginary mode, which is 0.7% of all, taken as a real one of the same size, the sums over the zone give a mean frequency of 370 cm⁻¹, a zero-point energy of 68.8 meV per atom, and at 298 K an entropy of 23.3 and a heat capacity of 18.7 J/(K·mol of atoms). The lowest gap in the spectrum runs from 407 to 479 cm⁻¹.", "The remaining notes are on the crystal's structure and ground state.", "The crystal lies 6 meV per atom above another structure of this formula, one from the Materials Project in space group P2_1/c."]}, "run_times": {"this_property": ["Our DFT code, r²SCAN single point (28 atoms, 32 k-points): 21 s on 4 vCPUs (AMD EPYC).", "Our DFT code, r²SCAN single point, 109 runs: from 7 s (28 atoms, 32 k-points) to 28 s (56 atoms, 16 k-points) on 16 vCPUs (AMD EPYC), summing to 32 min.", "Our DFT code, r²SCAN DFPT permittivity and Born charges with their ground state (28 atoms, 24 k-points, further k-points of its own for the field's response): 23 s on 16 vCPUs (AMD EPYC).", "phonopy, phonon spectrum and thermal properties from given force constants (28 atoms): 6 s on 4 vCPUs (AMD EPYC).", "phonopy, phonon density of states from given force constants (28 atoms): 3 s on 4 vCPUs (AMD EPYC).", "phonopy, phonon dispersion from given force constants (28 atoms): 1 s on 4 vCPUs (AMD EPYC).", "Together these used 8.6 vCPU-hours."]}}